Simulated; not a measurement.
{"formula": "Sr2ZnSnO5", "space_group": "Cmc2_1", "property": "infrared spectrum", "method": {"name": "r²SCAN, from the harmonic vibrations at Γ and the Born charges", "program": "dft", "known_error": "In our tests of r²SCAN on 200 measured infrared and Raman lines of 41 crystals, half of the frequencies were within 1.6% and nine in ten within 7%, soft ones worst, but no intensity was compared with a measurement."}, "notes": ["By symmetry, the optical modes are 9A2, seen in Raman spectra alone; and 17A1 + 8B1 + 17B2, seen in both Raman and infrared spectra.", "Only a few kinds of bond are examined in naming a mode's motion, so it may also stretch others.", "The lines are at their harmonic, transverse frequencies. Stability away from Γ wasn't calculated. Intensities are areas, averaged over directions and for a mole of the formula as it's written. A relative one has the largest as 100, and is null where symmetry forbids the line. Brackets give the direction of the field that is absorbed. Only the main shares of the kinetic energy are given.", "The values leave out spin–orbit coupling.", "The remaining notes are on the crystal's structure and ground state.", "The gap of an oxide of Zn, Cd, In or tetravalent Sn in r²SCAN is often half the real one."], "caution": "Some of these results are doubtful; see the notes after them.", "values": {"infrared_active_lines": 42, "strongest_line_cm-1": 341, "its_intensity_km_per_mol": 837, "total_intensity_km_per_mol": 5336, "highest_polar_longitudinal_frequency_cm-1": 606, "lines": [{"frequency_cm-1": 47, "symmetry": "A1 (∥ c)", "relative_intensity": 2, "raman_active": true, "kinetic_energy": "Sr 45%, Zn 41%"}, {"frequency_cm-1": 62, "symmetry": "A2", "relative_intensity": null, "raman_active": true, "kinetic_energy": "Sn 43%, Sr 25%, Zn 16%"}, {"frequency_cm-1": 83, "symmetry": "A2", "relative_intensity": null, "raman_active": true, "kinetic_energy": "Sr 79%"}, {"frequency_cm-1": 86, "symmetry": "A1 (∥ c)", "relative_intensity": 0, "raman_active": true, "kinetic_energy": "Sn 40%, Sr 21%, Zn 20%"}, {"frequency_cm-1": 93, "symmetry": "B2 (∥ b)", "relative_intensity": 4, "raman_active": true, "kinetic_energy": "Sr 86%"}, {"frequency_cm-1": 96, "symmetry": "B1 (∥ a)", "relative_intensity": 0, "raman_active": true, "kinetic_energy": "Sr 50%, Sn 34%"}, {"frequency_cm-1": 97, "symmetry": "B2 (∥ b)", "relative_intensity": 8, "raman_active": true, "kinetic_energy": "Zn 71%"}, {"frequency_cm-1": 104, "symmetry": "A1 (∥ c)", "relative_intensity": 0, "raman_active": true, "kinetic_energy": "Sr 64%, Zn 21%"}, {"frequency_cm-1": 116, "symmetry": "B1 (∥ a)", "relative_intensity": 0, "raman_active": true, "kinetic_energy": "Sr 99%"}, {"frequency_cm-1": 117, "symmetry": "A2", "relative_intensity": null, "raman_active": true, "kinetic_energy": "Sr 85%"}, {"frequency_cm-1": 122, "symmetry": "B2 (∥ b)", "relative_intensity": 3, "raman_active": true, "kinetic_energy": "Sn 51%, Zn 23%, O 20%"}, {"frequency_cm-1": 141, "symmetry": "A1 (∥ c)", "relative_intensity": 10, "raman_active": true, "kinetic_energy": "Sr 59%, Zn 24%"}, {"frequency_cm-1": 144, "symmetry": "B1 (∥ a)", "relative_intensity": 0, "raman_active": true, "kinetic_energy": "Zn 67%, Sn 24%"}, {"frequency_cm-1": 145, "symmetry": "A2", "relative_intensity": null, "raman_active": true, "kinetic_energy": "Zn 61%, Sn 30%"}, {"frequency_cm-1": 147, "symmetry": "B2 (∥ b)", "relative_intensity": 3, "raman_active": true, "kinetic_energy": "Sr 43%, Zn 37%, O 16%"}, {"frequency_cm-1": 162, "symmetry": "B2 (∥ b)", "relative_intensity": 8, "raman_active": true, "kinetic_energy": "Sr 73%, Sn 16%"}, {"frequency_cm-1": 175, "symmetry": "A1 (∥ c)", "relative_intensity": 5, "raman_active": true, "kinetic_energy": "Sr 34%, O 30%, Zn 25%"}, {"frequency_cm-1": 178, "symmetry": "B2 (∥ b)", "relative_intensity": 10, "raman_active": true, "kinetic_energy": "Sr 65%, Sn 17%"}, {"frequency_cm-1": 178, "symmetry": "A1 (∥ c)", "relative_intensity": 11, "raman_active": true, "kinetic_energy": "Sr 35%, Sn 33%, O 18%"}, {"frequency_cm-1": 215, "symmetry": "A1 (∥ c)", "relative_intensity": 3, "raman_active": true, "kinetic_energy": "Sr 85%"}, {"frequency_cm-1": 229, "symmetry": "B2 (∥ b)", "relative_intensity": 2, "raman_active": true, "kinetic_energy": "Sr 60%, O 20%"}, {"frequency_cm-1": 263, "symmetry": "B1 (∥ a)", "relative_intensity": 89, "raman_active": true, "kinetic_energy": "O 91%"}, {"frequency_cm-1": 263, "symmetry": "A1 (∥ c)", "relative_intensity": 10, "raman_active": true, "kinetic_energy": "O 90%"}, {"frequency_cm-1": 266, "symmetry": "A2", "relative_intensity": null, "raman_active": true, "kinetic_energy": "O 93%"}, {"frequency_cm-1": 277, "symmetry": "B2 (∥ b)", "relative_intensity": 1, "raman_active": true, "kinetic_energy": "O 84%"}, {"frequency_cm-1": 305, "symmetry": "A2", "relative_intensity": null, "raman_active": true, "kinetic_energy": "O 99%"}, {"frequency_cm-1": 317, "symmetry": "B1 (∥ a)", "relative_intensity": 46, "raman_active": true, "kinetic_energy": "O 92%"}, {"frequency_cm-1": 323, "symmetry": "A1 (∥ c)", "relative_intensity": 12, "raman_active": true, "kinetic_energy": "O 90%"}, {"frequency_cm-1": 324, "symmetry": "A2", "relative_intensity": null, "raman_active": true, "kinetic_energy": "O 93%"}, {"frequency_cm-1": 329, "symmetry": "B1 (∥ a)", "relative_intensity": 10, "raman_active": true, "kinetic_energy": "O 99%"}, {"frequency_cm-1": 341, "symmetry": "B2 (∥ b)", "relative_intensity": 100, "raman_active": true, "kinetic_energy": "O 83%"}, {"frequency_cm-1": 355, "symmetry": "B1 (∥ a)", "relative_intensity": 82, "raman_active": true, "kinetic_energy": "O 91%"}, {"frequency_cm-1": 364, "symmetry": "B2 (∥ b)", "relative_intensity": 33, "raman_active": true, "kinetic_energy": "O 93%"}, {"frequency_cm-1": 366, "symmetry": "A2", "relative_intensity": null, "raman_active": true, "kinetic_energy": "O 91%"}, {"frequency_cm-1": 373, "symmetry": "A1 (∥ c)", "relative_intensity": 75, "raman_active": true, "kinetic_energy": "O 72%, Sn 27%"}, {"frequency_cm-1": 379, "symmetry": "A1 (∥ c)", "relative_intensity": 0, "raman_active": true, "kinetic_energy": "O 77%, Sn 18%"}, {"frequency_cm-1": 395, "symmetry": "B2 (∥ b)", "relative_intensity": 5, "raman_active": true, "kinetic_energy": "O 92%"}, {"frequency_cm-1": 402, "symmetry": "A1 (∥ c)", "relative_intensity": 19, "raman_active": true, "kinetic_energy": "O 79%"}, {"frequency_cm-1": 423, "symmetry": "B2 (∥ b)", "relative_intensity": 0, "raman_active": true, "kinetic_energy": "O 91%"}, {"frequency_cm-1": 456, "symmetry": "A1 (∥ c)", "relative_intensity": 4, "raman_active": true, "kinetic_energy": "O 95%"}, {"frequency_cm-1": 470, "symmetry": "A1 (∥ c)", "relative_intensity": 7, "raman_active": true, "kinetic_energy": "O 96%"}, {"frequency_cm-1": 477, "symmetry": "B2 (∥ b)", "relative_intensity": 36, "raman_active": true, "kinetic_energy": "O 96%"}, {"frequency_cm-1": 500, "symmetry": "A1 (∥ c)", "relative_intensity": 0, "raman_active": true, "kinetic_energy": "O 95%"}, {"frequency_cm-1": 501, "symmetry": "B2 (∥ b)", "relative_intensity": 2, "raman_active": true, "kinetic_energy": "O 87%"}, {"frequency_cm-1": 504, "symmetry": "A2", "relative_intensity": null, "raman_active": true, "kinetic_energy": "O 90%", "motion": "stretches Zn–O"}, {"frequency_cm-1": 504, "symmetry": "B1 (∥ a)", "relative_intensity": 14, "raman_active": true, "kinetic_energy": "O 90%", "motion": "stretches Zn–O"}, {"frequency_cm-1": 521, "symmetry": "B2 (∥ b)", "relative_intensity": 0, "raman_active": true, "kinetic_energy": "O 88%"}, {"frequency_cm-1": 554, "symmetry": "A1 (∥ c)", "relative_intensity": 7, "raman_active": true, "kinetic_energy": "O 92%"}, {"frequency_cm-1": 560, "symmetry": "B2 (∥ b)", "relative_intensity": 5, "raman_active": true, "kinetic_energy": "O 95%"}, {"frequency_cm-1": 568, "symmetry": "A1 (∥ c)", "relative_intensity": 7, "raman_active": true, "kinetic_energy": "O 96%"}, {"frequency_cm-1": 598, "symmetry": "B2 (∥ b)", "relative_intensity": 1, "raman_active": true, "kinetic_energy": "O 87%", "motion": "stretches Zn–O"}]}, "structure": {"cell": {"a": 3.305, "b": 14.142, "c": 10.568}, "sites": [["Sr", "4a", 0, 0.1007, 0], ["Sr", "4a", 0, 0.1309, 0.3769], ["Zn", "4a", 0, 0.4608, 0.2296], ["Sn", "4a", 0, 0.2143, 0.6637], ["O", "4a", 0, 0.067, 0.6385], ["O", "4a", 0, 0.28, 0.033], ["O", "4a", 0, 0.3055, 0.2901], ["O", "4a", 0, 0.357, 0.6814], ["O", "4a", 0, 0.4971, 0.8982]], "relaxed_in": "r²SCAN", "starting_structure": "a calculated one from the Alexandria database"}, "ground_state": {"method": "r²SCAN", "program": "dft", "energy_above_hull_meV_per_atom": 67, "magnetic_order": "none"}, "notes_on_the_results": {"notes": ["The second strongest line, at 263 cm⁻¹, is 89% as strong as the strongest, so a small error could make them change places.", "The Born charges, as means over directions and each element's atoms, are 2.51 for Sr, 2.00 for Zn, 3.80 for Sn and −2.16 for O. A line's dipole needn't follow from the mean Born charges, since their principal values run from 2.86 to 4.72 for Sn and from −2.70 to −1.64 for O."]}, "run_times": {"this_property": ["r²SCAN DFPT Γ-point phonons, permittivity and Born charges with their ground state (18 atoms, 80 k-points, further k-points of its own for the field's response): 64 s on 16 vCPUs (AMD EPYC)."]}}